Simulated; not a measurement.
{"title": "On fluorinated β-Ga₂O₃(010), with 11.6 F per nm², one Ga atom takes 1 N₂H₄", "sort": "ligand addition", "process": "A model of a step in thermal atomic layer etching. Materials and reagents are varied systematically, so this pair needn't be a known or workable etch.", "surface": "fluorinated β-Ga₂O₃(010), with 11.6 F per nm². The reacting atom is one of the top Ga atoms, chosen for its bonds to F. It starts with 3 F and 2 O as neighbours, of which no F is terminal.", "notation": "Each energy is that of its equation's right side less the left, so it's negative where energy is released. What isn't in square brackets is a gas.", "series": [{"series": "On fluorides and fluorinated surfaces, a metal atom takes 1 N₂H₄", "what_changes": "the surface", "here": "fluorinated β-Ga₂O₃(010), with 11.6 F per nm²"}, {"series": "On fluorinated β-Ga₂O₃(010), with 11.6 F per nm², one Ga atom takes 1 of a neutral base", "what_changes": "the ligand", "here": "N₂H₄"}, {"series": "On fluorinated β-Ga₂O₃(010), with 11.6 F per nm², one Ga atom takes one N₂H₄ after another", "what_changes": "their number", "here": 1}], "method": {"slab": "The slab was cut from the bulk crystal, with 6 planes, of which the lowest 2 are held. Some of the top layer's O were each exchanged for two F, at places that were sought with the learned potential PET-MAD and ranked in r²SCAN+rVV10. Its back has the same ending, which is held too. For this record DFT relaxed all but the 48 held atoms of the slab's 136 (Ga₄₈O₅₆F₃₂), in a periodic cell of 11.59 by 12.21 Å at 104° (1.37 nm²) that is 30 Å high.", "dft": "Plane-wave PAW DFT in our DFT code, with a cutoff of 570 eV (around which the plane waves fade out), the Γ point alone, Gaussian smearing of 0.02 eV and a dipole correction. Each gas is one molecule in a box, at the same cutoff. Structures were converged on r²SCAN+rVV10's own forces, to 0.03 eV/Å unless a doubt says otherwise, by our optimiser, in which a learned potential only chooses the next point. Each energy is then a single point with a search for lower electronic states, magnetic ones included. The values in HSE06-D3(BJ), rev-vdW-DF2, RPBE and ωB97M-V are such single points on r²SCAN+rVV10's structures, and not those methods' own minima or saddles. RPBE has no dispersion term, so can put a state that dispersion binds, as it does a large adsorbed molecule, far too high.", "search": "Each changed surface was searched with the potential PET-MAD-S 1.6, learned from r²SCAN without spin, with D3(BJ) added, in 144 to 624 relaxations from random starts, short hot dynamics, ligands placed anew and hops of anions. Only forms in which every ligand is whole and bonded to the reacting atom, and no other metal atom has moved by over 1.6 Å, were counted. Those counts include a deeper search, from new starts and with more moves of anions, for the surface without its Ga atom and 3 F. The vacancy was also searched without the limit on moves. Molecules' shapes and spins were searched with the learned potential OrbMol-v2. DFT relaxed the lowest one or few of each, and its own lowest is given. A lower form may exist."}, "known_errors": ["This sort of step hasn't been checked against measurements on surfaces.", "A search with twice the effort and another seed led DFT to a form of one of the changed surfaces over 0.1 eV lower in 11 of 46 repeated cases (by up to 1.33 eV). Those repeats were made without any deeper search. On halides, slabs with 1.5 to 2.1 times the atoms changed 12 cases' energies by 0.076 eV on average (2.1% of their mean size), and by at most 0.22. VASP, on the same structures and where it found the same total moments, changed 26 cases' energies by 0.035 eV on average (1.3% of their mean size), and by at most 0.18. A finer k-mesh changed 24 cases' energies by 0.007 eV on average (0.2% of their mean size), and by at most 0.08.", "With two or more ligands on the atom, one search alone can miss a far lower form. ", "Molecules and crystals passed our check of the changes between like cases, against measured or tabulated enthalpies, which include the vibrations that these energies lack. r²SCAN+rVV10's mean errors, with their shares of the enthalpies' mean size, were 0.17 eV (5%) for 19 sublimations of halides, 0.10 eV (9%) for 13 gaseous dimers and adducts, 0.31 eV (33%) for 9 gas reactions that each exchange two to four F for Cl (half of it from InF₃ alone) and 0.33 eV (35%) for 4 reactions that form gaseous acetylacetonates. In the first two groups its values mostly lie above the enthalpies. On r²SCAN+rVV10's structures the four shares were 4, 8, 50 and 52% in HSE06-D3(BJ); 11, 10, 39 and 46% in rev-vdW-DF2; 43, 42, 41 and 53% in RPBE; 4, 5, 35 and 24% in ωB97M-V.", "Energies are electronic ones, extrapolated to no smearing, with no zero-point, thermal or entropy terms and no spin–orbit coupling. They hold for this slab and coverage, and the slab's size wasn't varied for this case.", "These are differences between minima. No barrier was calculated, nor any decomposition of the ligands, and each gas is the one written molecule, though some would condense or form larger ones."], "values": [{"quantity": "energy to take up the last ligand", "definition": "[the starting surface] + N₂H₄ → [the surface with 1 N₂H₄ on its Ga atom]", "eV": {"r²SCAN+rVV10": -2.32, "HSE06-D3(BJ)": -2.19, "rev-vdW-DF2": -2.07, "RPBE": -1.38, "ωB97M-V": -2.19}, "agreement": "The 4 methods with dispersion agree on the sign, and span 0.25 eV, or 11% of r²SCAN+rVV10's value. RPBE, without dispersion, has the same sign as r²SCAN+rVV10."}, {"quantity": "energy for the atom to leave with its ligands", "definition": "[the surface with 1 N₂H₄ on its Ga atom] → [the surface without its Ga atom and 3 F] + GaF₃(N₂H₄)", "eV": {"r²SCAN+rVV10": 5.49, "HSE06-D3(BJ)": 4.85, "rev-vdW-DF2": 4.46, "RPBE": 2.3, "ωB97M-V": 5.39}, "agreement": "The 4 methods with dispersion agree on the sign, and span 1.03 eV, or 19% of r²SCAN+rVV10's value. RPBE, without dispersion, has the same sign as r²SCAN+rVV10."}, {"quantity": "energy for the atom to leave as its plain halide", "definition": "[the starting surface] → [the surface without its Ga atom and 3 F] + GaF₃", "eV": {"r²SCAN+rVV10": 4.97, "HSE06-D3(BJ)": 4.35, "rev-vdW-DF2": 3.98, "RPBE": 2.21, "ωB97M-V": 4.9}, "agreement": "The 4 methods with dispersion agree on the sign, and span 0.99 eV, or 20% of r²SCAN+rVV10's value. RPBE, without dispersion, has the same sign as r²SCAN+rVV10."}, {"quantity": "energy of the whole removal from this site", "definition": "[the starting surface] + N₂H₄ → [the surface without its Ga atom and 3 F] + GaF₃(N₂H₄)", "eV": {"r²SCAN+rVV10": 3.18, "HSE06-D3(BJ)": 2.67, "rev-vdW-DF2": 2.39, "RPBE": 0.92, "ωB97M-V": 3.2}, "agreement": "The 4 methods with dispersion agree on the sign, and span 0.81 eV, or 25% of r²SCAN+rVV10's value. RPBE, without dispersion, has the same sign as r²SCAN+rVV10."}, {"quantity": "energy of the vacancy's healing", "definition": "[the surface without its Ga atom and 3 F] → [the surface without its Ga atom and 3 F, with its other metal atoms free to change sites]", "eV": {"r²SCAN+rVV10": -1.22, "HSE06-D3(BJ)": -1.05, "rev-vdW-DF2": -0.94, "RPBE": -0.64, "ωB97M-V": -1.12}, "agreement": "The 4 methods with dispersion agree on the sign, and span 0.28 eV, or 23% of r²SCAN+rVV10's value. RPBE, without dispersion, has the same sign as r²SCAN+rVV10."}], "notes": ["The energies of leaving and removal are to the vacancy at the atom's own site. Adding the energy of healing gives them once its neighbours have moved."], "states": {"about": "All of these are r²SCAN+rVV10's, unless a key names another method. An atom's number is its place in the cell, and a bonded neighbour is any atom within about 1.3 times the sum of the covalent radii. A slab's gap and edges are those of the whole thin slab at its k-points, surface states and underside included, so they aren't the material's own. Where a molecule has no bound empty level, its LUMO is a state of its box. The dipole is the whole cell's, and is positive where its positive end is on top. Numbers differ from state to state. Positions are those of the reacting atom, its ligands and their bonded neighbours, or of the atoms around a vacancy, with the vacuum along +z.", "each": [{"state": "the starting surface", "formula": "Ga₄₈O₅₆F₃₂", "bonded_neighbours_Å": {"Ga125": "O102 1.85, O116 1.87, F109 1.93, F131 1.94, F129 1.98"}, "bonds_that_tie_it_to_the_surface_Å": {"Ga125": [1.85, 1.87, 1.93, 1.94, 1.98]}, "bader_charges_e": {"Ga125": 2.11}, "gap_eV": {"r²SCAN+rVV10": 3.34, "HSE06-D3(BJ)": 4.58}, "band_edges_from_the_vacuum_eV": {"r²SCAN+rVV10": {"highest_filled": -8.92, "lowest_empty": -5.59}, "HSE06-D3(BJ)": {"highest_filled": -9.83, "lowest_empty": -5.24}}, "dipole_e_Å": 0.0, "positions_Å": "O102 4.33 -0.01 13.62; F109 5.69 2.14 14.81; O116 2.88 2.11 14.84; Ga125 4.26 0.91 15.23; F129 5.79 0.00 16.08; F131 2.89 0.00 16.27"}, {"state": "the surface with 1 N₂H₄ on its Ga atom", "formula": "Ga₄₈N₂H₄O₅₆F₃₂", "other_starts_relaxed_by_dft_lie_higher_by_eV": [0.0, 0.12, 0.13], "bonded_neighbours_Å": {"Ga125": "O116 1.87, O102 1.89, F109 1.97, F131 2.05, N137 2.00"}, "bonds_that_tie_it_to_the_surface_Å": {"Ga125": [1.87, 1.89, 1.97, 2.05]}, "ligands'_bonds_to_metal_atoms_Å": ["N₂H₄: N137–Ga125 2.00"], "rise_from_its_starting_place_Å": 0.13, "bader_charges_e": {"Ga125": 2.01, "N137": -0.78, "sum over the ligands": 0.26}, "gap_eV": {"r²SCAN+rVV10": 2.34, "HSE06-D3(BJ)": 3.47}, "band_edges_from_the_vacuum_eV": {"r²SCAN+rVV10": {"highest_filled": -7.4, "lowest_empty": -5.06}, "HSE06-D3(BJ)": {"highest_filled": -8.2, "lowest_empty": -4.73}}, "dipole_e_Å": 0.35, "positions_Å": "O102 4.33 0.06 13.77; F109 5.74 2.12 14.81; O116 2.77 2.17 14.86; Ga125 4.18 1.05 15.36; F131 2.70 -0.02 16.31; N137 4.50 1.56 17.27; N138 5.69 2.27 17.70; H139 4.43 0.72 17.83; H140 3.71 2.16 17.52; H141 5.61 3.19 17.29; H142 6.47 1.80 17.25"}, {"state": "N₂H₄", "formula": "N₂H₄", "other_starts_relaxed_by_dft_lie_higher_by_eV": [0.12], "bader_charges_e": {"N1": -0.69}}, {"state": "the surface without its Ga atom and 3 F", "formula": "Ga₄₇O₅₆F₂₉", "other_starts_relaxed_by_dft_lie_higher_by_eV": [0.31], "bonded_neighbours_Å": {"Ga125": "F129 1.74, O103 1.90, O102 1.94, O115 1.96, O113 2.07", "O115": "Ga117 1.78, Ga99 1.89, Ga125 1.96", "O102": "Ga81 1.84, Ga98 1.87, Ga125 1.94", "Ga117": "F131 1.72, F110 1.94, O115 1.78, O90 1.88", "F129": "Ga125 1.74", "F127": "Ga124 1.72", "Ga97": "O112 1.91, O101 1.92, O85 1.93, O105 2.07, O73 2.13, F110 1.94", "Ga124": "F127 1.72, F109 1.87, O114 1.83, O101 1.87"}, "gap_eV": {"r²SCAN+rVV10": 3.19, "HSE06-D3(BJ)": 4.46}, "dipole_e_Å": -0.48, "positions_Å": "Ga97 4.27 13.74 13.60; O102 1.35 11.76 13.66; O115 -0.17 13.72 14.86; Ga117 1.11 14.94 15.05; Ga124 4.48 10.82 15.21; Ga125 -0.06 11.77 14.98; F127 4.19 11.77 16.62; F129 -0.16 11.69 16.72"}, {"state": "GaF₃(N₂H₄)", "formula": "GaN₂H₄F₃", "bonded_neighbours_Å": {"Ga1": "F3 1.74, F4 1.75, F2 1.76, N5 2.04"}, "bader_charges_e": {"Ga1": 2.05, "F2": -0.74, "F3": -0.73, "F4": -0.74, "N5": -0.78}, "homo_lumo_gap_eV": {"r²SCAN+rVV10": 6.45, "HSE06-D3(BJ)": 7.23}, "positions_Å": "Ga1 7.41 8.59 9.61; F2 6.60 9.43 8.29; F3 6.46 7.48 10.55; F4 8.64 9.51 10.46; N5 8.61 7.42 8.45; N6 8.06 7.27 7.12; H7 8.70 6.49 8.86; H8 9.53 7.86 8.45; H9 7.53 8.11 6.94; H10 8.82 7.20 6.45"}, {"state": "GaF₃", "formula": "GaF₃", "bonded_neighbours_Å": {"Ga1": "F4 1.72, F2 1.72, F3 1.72"}, "bader_charges_e": {"Ga1": 2.07, "F4": -0.69}}, {"state": "the surface without its Ga atom and 3 F, with its other metal atoms free to change sites", "formula": "Ga₄₇O₅₆F₂₉", "other_starts_relaxed_by_dft_lie_higher_by_eV": [0.27, 0.5], "bonded_neighbours_Å": {"Ga124": "O112 1.88, O114 1.89, O102 1.91, O103 1.95, F127 1.94", "O114": "Ga116 1.81, Ga124 1.89, Ga99 1.94", "O102": "Ga81 1.82, Ga98 1.89, Ga124 1.91", "Ga116": "F130 1.72, F126 1.92, O114 1.81, O90 1.85", "F127": "Ga125 1.87, Ga124 1.94", "Ga97": "O85 1.89, O111 1.89, O101 1.93, O105 2.02, O73 2.20, F126 1.94", "Ga98": "O86 1.87, O112 1.88, O102 1.89, O107 1.96, O74 1.98", "Ga125": "F128 1.86, F127 1.87, F110 1.90, F109 1.90, O103 2.02, O104 2.03"}, "gap_eV": {"r²SCAN+rVV10": 3.37, "HSE06-D3(BJ)": 4.61}, "dipole_e_Å": -0.31}]}, "run_times": ["r²SCAN+rVV10 relaxation in our DFT code, with the learned potential PET-MAD choosing the steps, 11 runs (132 to 142 atoms): 33 to 250 s each on 16 vCPUs (AMD EPYC, Intel Xeon).", "r²SCAN+rVV10 single point in our DFT code, with a search for lower electronic states, 11 runs (132 to 142 atoms): 56 to 181 s each on 16 vCPUs (AMD EPYC, Intel Xeon).", "search for low forms with the learned potential PET-MAD and D3(BJ), 3 runs (132 to 142 atoms): 1,923 to 3,575 s each on 16 vCPUs (AMD EPYC, Intel Xeon).", "search for low forms with the learned potential PET-MAD and D3(BJ), 3 runs (132 to 136 atoms): 1,759 to 1,982 s each on 32 vCPUs (AMD EPYC, Intel Xeon).", "rev-vdW-DF2 single point in our DFT code, with a search for lower electronic states, 4 runs (132 to 142 atoms): 44 to 227 s each on 16 vCPUs (AMD EPYC, Intel Xeon).", "RPBE single point in our DFT code, with a search for lower electronic states, 4 runs (132 to 142 atoms): 32 to 119 s each on 16 vCPUs (AMD EPYC, Intel Xeon).", "HSE06-D3(BJ) single point in our DFT code, with a search for lower electronic states, 3 runs (132 to 136 atoms): 14 to 20 s each on one H200.", "ωB97M-V single point in our DFT code, with a search for lower electronic states, 3 runs (132 to 136 atoms): 28 to 46 s each on one H200.", "HSE06-D3(BJ) single point in our DFT code, with a search for lower electronic states (142 atoms): 18 s on one H100.", "ωB97M-V single point in our DFT code, with a search for lower electronic states (142 atoms): 36 s on one H100.", "search for a molecule's low forms with the learned potential OrbMol-v2, 3 runs (4 to 10 atoms): 16 to 27 s each on 8 vCPUs (AMD EPYC).", "r²SCAN+rVV10 relaxation of a molecule in our DFT code, with the learned potential OrbMol-v2 choosing the steps, 4 runs (4 to 10 atoms): 16 to 35 s each on 16 vCPUs (AMD EPYC).", "r²SCAN+rVV10 single point of a molecule in our DFT code, with a search for lower electronic states, 4 runs (4 to 10 atoms): 27 to 37 s each on 8 vCPUs (AMD EPYC).", "rev-vdW-DF2 single point of a molecule in our DFT code, with a search for lower electronic states, 3 runs (4 to 10 atoms): 20 to 45 s each on 8 vCPUs (AMD EPYC).", "RPBE single point of a molecule in our DFT code, with a search for lower electronic states, 3 runs (4 to 10 atoms): 10 to 24 s each on 8 vCPUs (AMD EPYC).", "HSE06-D3(BJ) single point of a molecule in our DFT code, with a search for lower electronic states, 2 runs (4 to 6 atoms): 21 to 23 s each on 8 vCPUs (AMD EPYC).", "ωB97M-V single point of a molecule in our DFT code, with a search for lower electronic states, 2 runs (4 to 6 atoms): 61 to 74 s each on 8 vCPUs (AMD EPYC).", "HSE06-D3(BJ) single point of a molecule in our DFT code, with a search for lower electronic states (10 atoms): 10 s on one H100.", "ωB97M-V single point of a molecule in our DFT code, with a search for lower electronic states (10 atoms): 16 s on one H100."]}